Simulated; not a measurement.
{"step": "Al(CH3)3* → Al(CH3)2* + CH3*", "face": "NiAl(110)", "about": "Part of a network of reactions for the thermal atomic layer deposition of NiAl on itself. The slab was cut from the crystal at rev-vdW-DF2's lattice (a = 2.881 Å), and is 6.2 Å thick, with its lowest 50% of atoms held and Al and Ni outermost. In rev-vdW-DF2 it had the lowest surface energy of 8 endings of 5 low-index faces that aren't polar, each in its smallest cell, at chemical potentials midway between those of the film's equilibria with its two neighbouring solids. In rev-vdW-DF2's tests of this slab with Cl, CO and an adatom, a finer k-mesh than the energies' moved an energy of adsorption by up to 0.02 eV (1.2%), a wider cell (where the site was the same) by 0.01 eV (1.1%), and more held layers by 0.04 eV (2.9%), where the percentages are of those energies' mean size.", "method": "Plane-wave PAW DFT in our DFT code. rev-vdW-DF2 made the structures and vibrations, from starts that learned potentials proposed, and r²SCAN+rVV10, optB88-vdW and RPBE are single points on those structures. optB88-vdW is close kin to rev-vdW-DF2, so their agreement shows little, and RPBE has no dispersion, so it binds large fragments too weakly. A star marks what is adsorbed. Each fragment is alone in its cell on a clean face, where a film that grows is crowded and rough. Energies are electronic, with no zero-point energy unless they say so. The slab is Al32Ni32, with its lowest 32 atoms held, in a cell of 0.94 nm² by 25 Å, with a dipole correction. Its k-mesh is 2×2 shifted for structures and 3×3 for energies, which are extrapolated from a Gaussian smearing of 0.2 eV. Each energy had a search for lower electronic states. rev-vdW-DF2's also tested for a magnet, and the other methods have spin only where it found one. Wavenumbers are with the slab held still, so by the reduced mass the stretch of a bond to one of its atoms is too low, by up to about half where that atom is much the lighter. Reactants and products are each at their lowest found, and apart, from runs that aren't among those timed here. For a metal complex that any cycle doses, a whole silane, H2, O2, O3 and N2O, that is only among the forms in which it lands from the gas. Free molecules and solids were relaxed in rev-vdW-DF2 too, in cells and meshes of their own, and each method has one cutoff for them and the slab. Atoms count as bonded within 1.22 times the sum of their covalent radii plus 0.1 Å, and hollows of different stacking aren't told apart.", "search": "The learned potential PET-MAD began 18 scans and 40 guesses with the bonds half made, and refined the lowest, which it also tried at 24 other places. Another learned potential climbed from 32 copies of the lowest tops. DFT tried 3 of the lowest paths, and a lower one may exist. Moves between sites and conformers are taken to be faster than the step. One calculator jumped between all these structures, which is the likely cause of any warning on its trajectory's energy.", "known_errors": ["Against 15 barriers of small molecules on Ru, Rh, Ir and NiAl, derived from measurements (three are those of functionals that match molecular beams, one of them RPBE), the mean absolute error was 0.41 eV (46% of the mean size) in rev-vdW-DF2, 0.50 (55%) in r²SCAN+rVV10, 0.35 (39%) in optB88-vdW and 0.16 (18%) in RPBE. On average rev-vdW-DF2 put the 7 from the gas 0.56 eV (77%) too low, the 5 splittings on the surface 0.29 eV (31%) too low and the 3 recombinations 0.28 eV (22%) too high. In rev-vdW-DF2, 29 differences between them of over 0.2 eV (0.87 on average) were 58% off, and 86% had the right sign. So rev-vdW-DF2 missed our pass mark (0.2 eV and 25%, with differences under 50% off and 85% right in sign). RPBE met it. Trends between faces are barely tested. No measured case had a halogen, a precursor or a large ligand, or was on Mo or a silicide.", "In all 26 whole reactions that were checked against tabulated enthalpies (of metal halides, carbonyls and RuO₄), all four methods put the way from the gaseous precursor to the film too far uphill, by a mean 1.6 to 1.9 eV a molecule (47% to 57% of the mean size). Their spread doesn't show this error, and how it's shared among the steps is unknown.", "A random 162 steps were searched again on PET-MAD alone, about three times as hard and from another seed. In rev-vdW-DF2 its top was over 0.1 eV lower (about 14% of a typical barrier) in 24, and that much higher in 11. Only 10 of the lower ones were converged saddles that lead to the products, and those were at most 0.5 eV lower.", "As a test of the program alone, VASP made r²SCAN+rVV10 single points on the same structures for 1099 steps of smaller fragments without spin. Its barriers differed from our DFT code's by a mean 0.004 eV (0.6% of their mean size), and by at most 0.03."], "outcome": "The top is a saddle that was converged on DFT's forces, with a negative curvature along its mode. DFT relaxations from its two sides gave the structures before and after it. Those could stop at 0.05 eV/Å, so either may be a shelf and no true minimum.", "top_above_the_reactants_eV": {"rev-vdW-DF2": 0.13, "r²SCAN+rVV10": 0.06, "optB88-vdW": 0.21, "RPBE": 0.19, "range": "0.15 eV, 102% of their mean size (0.15 eV without RPBE)"}, "top_above_the_free_molecule_eV": {"rev-vdW-DF2": -0.78, "r²SCAN+rVV10": -1.02, "optB88-vdW": -0.73, "RPBE": 0.24, "range": "1.26 eV, 182% of their mean size (0.29 eV without RPBE)", "signs": "differ, but only by RPBE's"}, "reaction_energy_eV": {"rev-vdW-DF2": -0.11, "r²SCAN+rVV10": -0.26, "optB88-vdW": 0.0, "RPBE": -0.08, "range": "0.26 eV, 231% of their mean size (0.26 eV without RPBE)", "signs": "too near zero to tell"}, "rates": {"about": "By transition-state theory, at kT/h over the highest in free energy of the top and the two sides, with no tunnelling, diffusion or count of equivalent paths. Where two fragments meet, a constant is per site, and is to be multiplied by both coverages. The adsorbate's atoms vibrate harmonically on a rigid slab, with imaginary modes and those under 50 cm⁻¹ raised to that, which understates the entropy of what is loosely bound.", "°C": [200, 300, 400], "forward": {"rev-vdW-DF2_zero_point_change_to_the_top_eV": -0.03, "rev-vdW-DF2_prefactor_over_the_top_at_300_°C_per_s": "8.1e+12", "log10_rate_constant_per_s": {"rev-vdW-DF2": [11.9, 12.1, 12.2], "r²SCAN+rVV10": [12.6, 12.6, 12.7], "optB88-vdW": [11.0, 11.4, 11.6], "RPBE": [11.2, 11.6, 11.8], "range": [1.6, 1.2, 1.1], "range_without_RPBE": [1.6, 1.2, 1.1]}}, "backward": {"rev-vdW-DF2_zero_point_change_to_the_top_eV": 0.01, "rev-vdW-DF2_prefactor_over_the_top_at_300_°C_per_s": "3.4e+12", "log10_rate_constant_per_s": {"rev-vdW-DF2": [9.9, 10.4, 10.7], "r²SCAN+rVV10": [9.0, 9.6, 10.1], "optB88-vdW": [10.3, 10.7, 11.0], "RPBE": [9.6, 10.1, 10.5], "range": [1.3, 1.1, 0.9], "range_without_RPBE": [1.3, 1.1, 0.9]}}, "from_the_gas": {"about": "Of an ideal gas that is trapped at every collision, and then either leaves or takes this step, on 15 sites a nm².", "collisions_per_site_and_s_at_10_Pa": [9500.0, 8600.0, 8000.0], "log10_chance_per_collision": {"rev-vdW-DF2": [0.0, 0.0, 0.0], "r²SCAN+rVV10": [0.0, 0.0, 0.0], "optB88-vdW": [0.0, 0.0, -0.1], "RPBE": [-7.6, -7.0, -6.6], "range": [7.6, 7.0, 6.6], "range_without_RPBE": [0.0, 0.0, 0.1]}}}, "in_rev-vdW-DF2": {"apart": {"Al(CH3)3*": "Al to 2 Al and 2 Ni; C to 1 Al", "Al(CH3)2*": "Al to 2 Al and 2 Ni", "CH3*": "C to 1 Al and 2 Ni"}, "along_the_path": {"before": {"eV_against_the_top_on_the_structures_mesh": -0.09, "parting_Al1–C2_Å": 2.26, "bonded": "Al to 2 Al and 2 Ni; C to 1 Ni"}, "top": {"eV_against_the_top_on_the_structures_mesh": 0.0, "parting_Al1–C2_Å": 2.9, "bonded": "Al to 2 Al and 2 Ni; C to 1 Al and 1 Ni"}, "after": {"eV_against_the_top_on_the_structures_mesh": -0.1, "parting_Al1–C2_Å": 3.7, "bonded": "Al to 2 Al and 2 Ni; C to 1 Al and 2 Ni"}}, "at_the_top": {"bonds_to_the_slab_Å": {"Al1–Ni(s)": [2.42, 2.72], "Al1–Al(s)": [2.95, 2.97], "C2–Ni(s)": [2.1], "C2–Al(s)": [2.48]}, "own_bonds_Å": {"Al1–C6": 1.99, "Al1–C10": 1.99}, "bader_charge_e": 0.09, "bader_charges_e": {"Al1": 1.98, "C2": -0.44, "C6": -0.71, "C10": -0.71}, "work_function_eV": {"clean": 4.89, "with_it": 4.57}, "d_band_centre_of_the_bonded_atoms_when_clean_eV": -1.53, "largest_move_of_a_slab_atom_Å": 0.25, "wavenumbers_cm-1": "83i 50 57 78 91 109 130 140 151 161 206 230 346 541 547 558 595 629 636 677 711 1169 1177 1195 1364 1383 1387 1389 1394 1402 2834 2885 2909 2910 2914 2979 2979 2988 2991", "structure_Å": "Al1 0.00 0.00 2.03; C2 1.26 2.60 1.86; H3 2.12 3.28 1.96; H4 0.39 3.14 2.29; H5 1.49 1.79 2.57; C6 1.36 -0.89 3.19; H7 2.34 -1.11 2.74; H8 0.93 -1.85 3.51; H9 1.53 -0.28 4.09; C10 -1.40 0.90 3.13; H11 -1.97 1.72 2.67; H12 -2.15 0.13 3.42; H13 -0.94 1.28 4.05; Al(s) -1.47 1.47 -0.06; Al(s) 1.93 -0.91 -0.03; Ni(s) 1.08 1.53 0.06; Ni(s) -0.57 -0.87 -0.16; Al(s) 0.20 3.82 -0.02"}}, "run_times": ["a search for a fragment's poses with the learned potential PET-MAD (77 atoms): 284 s on 16 vCPUs (AMD EPYC).", "a search for a step's saddles with the learned potential PET-MAD (77 atoms): 509 s on 16 vCPUs (AMD EPYC).", "rev-vdW-DF2 search for a saddle and its ends in our DFT code, with the learned potential PET-MAD choosing the steps, 2 runs (77 atoms): 267 to 516 s each on 16 vCPUs (AMD EPYC).", "rev-vdW-DF2 relaxation of a slab in our DFT code (64 atoms): 23 s on 16 vCPUs (AMD EPYC).", "rev-vdW-DF2 single point on a slab in our DFT code, with a search for lower electronic states, 3 runs (64 to 77 atoms): 12 to 309 s each on 16 vCPUs (AMD EPYC).", "r²SCAN+rVV10 single point on a slab in our DFT code, with a search for lower electronic states, 2 runs (64 to 77 atoms): 68 to 131 s each on 16 vCPUs (AMD EPYC).", "optB88-vdW single point on a slab in our DFT code, with a search for lower electronic states, 2 runs (64 to 77 atoms): 25 to 51 s each on 16 vCPUs (AMD EPYC).", "RPBE single point on a slab in our DFT code, with a search for lower electronic states, 2 runs (64 to 77 atoms): 17 to 33 s each on 16 vCPUs (AMD EPYC).", "searches for saddles and their ends with a learned potential, and not DFT (77 atoms): 11 s on one shared H100.", "rev-vdW-DF2 force constants of an adsorbate by finite differences in our DFT code, 3 runs (77 atoms): 316 to 480 s each on 16 vCPUs (AMD EPYC)."]}